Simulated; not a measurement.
{"formula": "NbVO4", "space_group": "I4_1/a", "property": "Bader charges", "method": {"name": "r²SCAN+U (U = 1 eV on V), with Bader's analysis of the density", "program": "our DFT code", "known_error": "In our tests on over 100 crystals, our DFT code's and VASP's mean charges of an element differed by 0.01 e in the median, and by about 0.3 e at most, in perchlorates, where our DFT code's match a calculation with all the electrons."}, "notes": ["A Bader charge is not an oxidation state: in a salt it's usually smaller, and in an alloy it also counts how the atoms share the space.", "Our own script averages the atoms' charges, and gives any maximum of the density on a bond between two like atoms of a non-metal or metalloid to those atoms.", "The remaining notes are on the crystal's structure and ground state.", "In our tests on oxides, the gap in r²SCAN with a U missed measured ones by 0.5 eV on average, and was about as often too wide as too narrow.", "r²SCAN+U can choose the wrong magnetic order, or give one to a crystal that really has none."], "caution": "The crystal's structure or ground state is in some doubt; see the notes after the results.", "values": {"mean_charges_e": {"Nb": 2.85, "V": 2.0, "O": -1.21}, "mean_basin_volumes_Å3": {"Nb": 8.9, "V": 8.0, "O": 10.9}}, "structure": {"origin_choice": 2, "cell": {"a": 4.871, "c": 10.229}, "sites": [["Nb", "4a", 0, 0.25, 0.125], ["V", "4b", 0, 0.25, 0.625], ["O", "16f", 0.2613, 0.001, 0.2827]], "relaxed_in": "r²SCAN+U (U = 1 eV on V)", "starting_structure": "a calculated one from the Materials Project"}, "ground_state": {"method": "r²SCAN+U", "program": "our DFT code", "energy_above_hull_meV_per_atom": 86, "magnetic_order": "ferromagnetic"}, "notes_on_the_results": {"notes": ["The remaining notes are on the crystal's structure and ground state.", "The crystal lies 86 meV per atom above another structure of this formula, one from OQMD in space group C2/m.", "The gap depends on the magnetic order: on the k-points of the final runs in r²SCAN+U, an order with opposed spins at +2.4 meV per V has a gap about 0.3 eV wider than the given order's."]}, "run_times": {"this_property": ["Our DFT code, r²SCAN+U single point with Bader charges (12 atoms, 8×8×8 k-mesh, spin-polarised): 10 s on 16 vCPUs (AMD EPYC)."]}}